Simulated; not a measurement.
{"formula": "RbGdCl4", "space_group": "P2/c", "property": "electric field gradients and quadrupole couplings", "method": {"name": "r²SCAN+rVV10", "program": "dft", "known_error": "In our tests on 74 crystals, none a known magnet or with a U, 83 quadrupole couplings lay typically 10% from the measured ones, but small ones can be far off, and in four salts with nearly degenerate d orbitals Fe's Mössbauer splittings were mostly 1.6 to 3 times too large."}, "notes": ["The gradients are for atoms at rest. Vzz is the tensor's principal value of largest size. A coupling is the size of eQVzz/h, for the isotope's tabulated quadrupole moment Q (Stone, IAEA, INDC(NDS)-0833, 2021). A site's number counts its element's sites in the structure's order.", "Spin–orbit coupling is left out, which can move the gradients at and beside Gd. In our tests it moved some heavy elements' by next to nothing, and Bi's in Bi₂Se₃ by over half.", "The gradient at Gd is less sure than the known error says: in our tests on three metals, Gd's was 0.4 to 1.6 times the measured one.", "The gradients are those of the magnetic state, whose order, uneven filling of the orbitals or slight distortion can give a site a gradient or an asymmetry that the structure's symmetry forbids. Where it makes a site's atoms differ, the largest is given. An NQR line leaves out the hyperfine field of that order, which would split it.", "The remaining notes are on the crystal's structure and ground state.", "The gap of a halide in r²SCAN+rVV10 is typically 25 to 35% too narrow, by our tests.", "r²SCAN+rVV10 can choose the wrong magnetic order, or give one to a crystal that really has none."], "caution": "Some of these results are doubtful; see the notes after them.", "structure": {"cell": {"a": 7.359, "b": 7.266, "c": 7.193, "beta": 99.08}, "sites": [["Rb", "2e", 0, 0.2315, 0.25], ["Gd", "2f", 0.5, 0.6746, 0.25], ["Cl", "4g", 0.2689, 0.0797, 0.6094], ["Cl", "4g", 0.282, 0.4331, 0.0022]], "relaxed_in": "r²SCAN+rVV10", "starting_structure": "a calculated one, made by putting other elements into a structure from the Materials Project or the Crystallography Open Database and relaxing it with the learned potential PET-OMat"}, "values": {"sites": {"Rb": {"Vzz_1e21_V_per_m2": -1.52, "asymmetry": 0.92, "isotope": "87Rb", "quadrupole_coupling_size_MHz": 4.89, "highest_NQR_line_MHz": 2.77}, "Gd": {"Vzz_1e21_V_per_m2": 9.23, "asymmetry": 0.87, "isotope": "155Gd", "quadrupole_coupling_size_MHz": 284, "highest_NQR_line_MHz": 159}, "Cl1": {"Vzz_1e21_V_per_m2": 3.42, "asymmetry": 0.32, "Vzz_axis": "towards a neighbouring Gd", "isotope": "35Cl", "quadrupole_coupling_size_MHz": 6.76, "highest_NQR_line_MHz": 3.44}, "Cl2": {"Vzz_1e21_V_per_m2": 3.16, "asymmetry": 0.96, "Vzz_axis": "at 28° to its shortest bond (to Gd)", "isotope": "35Cl", "quadrupole_coupling_size_MHz": 6.25, "highest_NQR_line_MHz": 3.57}}}, "ground_state": {"method": "r²SCAN+rVV10", "program": "dft", "energy_above_hull_meV_per_atom": 63, "magnetic_order": "antiferromagnetic", "kind_of_order_is_decided_in_this_method": false}, "notes_on_the_results": {"notes": ["By Löwdin's projections, Cl1's p orbital along the axis of Vzz holds 1.79 electrons, and the two across it 1.88 each on average; Cl2's p orbital along the axis of Vzz holds 1.79 electrons, and the two across it 1.87 each on average. These counts move charge from anions to cations, so they compare only between sites with like neighbours, and to about 0.03 electron. In our tests an imbalance of under 0.2 electron followed the gradient poorly.", "Where the asymmetry is near 1, Vzz's sign and axis say little.", "The remaining notes are on the crystal's structure and ground state.", "The crystal's relaxation moved far from the starting structure.", "Another structure of this formula, one built by analogy with a form of NaGdCl₄, in space group P-1, lies 46 meV per atom below the crystal.", "The magnetic order is undecided, since the lowest states are too close to rank with confidence."]}, "run_times": {"this_property": ["r²SCAN+rVV10 single point with electric field gradients (12 atoms, 96 k-points, spin-polarised): 52 s on 16 vCPUs (Intel Xeon).", "r²SCAN+rVV10 single point (12 atoms, 96 k-points, spin-polarised): 66 s on 16 vCPUs (Intel Xeon).", "Together these used 31 vCPU-minutes."]}}